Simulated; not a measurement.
{"subject": "A step of wet etching: the Ti–O bond of TiF₃–OTi(OH)₃, attacked in water by HCl, with 3 further water molecules", "context": "The cluster is a free molecule that stands for one site of TiO₂, with no lattice to hold it. A metal starts with at most four neighbours here, fewer than it has in many solids, and so may react far more easily than its film. Its levels include its uptake of water, which is taken to be fast, so they aren't like for like with a nonmetal's. It can take up only the case's own few waters, which it shares with any second metal, so it may still have too few. The etchant is met in hydrochloric acid and the SC-2 clean. Clusters and etchants are crossed systematically, so this needn't be a workable etch, and one step's rate isn't a film's etch rate.", "cluster_smiles": "[OH][Ti]([OH])([OH])[O:2][Ti:1]([F])([F])[F]", "etchant_smiles": "[ClH:3]", "numbered_atoms": "1 is the centre, 2 leaves it, and 3 or an atom like it attacks. Protons on N, O, S and halogens are free to move, so the names are of the starting forms.", "total_charge": 0, "method": {"search": "A learned potential (OrbMol-v2), with a correction for the solvent that we fitted to DFT, searched at random for the complexes, intermediates and saddles, with protons passing directly or by way of the other molecules. It kept only paths on which the named etchant breaks the named bond, though a water may bind the centre too, and which leave the cluster's other bonds whole. So an attack by another of the molecules, on another bond or on a capping group may be faster. It also left out structures with a further bridge to a metal, which can be much lower. Most of that search ran on a quicker network that we taught to copy the potential, which then refined the lowest. A second search tried more of the waters on each metal, and other ways of sharing them and their protons, at the minima and saddles of the likelier paths, and a third did so again at those that then seemed to decide the barrier. DFT converged those that seemed clearly lower, and ωB97M-V chose among them. B3LYP-D4 binds each of a metal's ligands about 10 kJ/mol more weakly than ωB97M-V. That, and its liking for H₃O⁺, were then allowed for in choosing those forms, the paths and the side wells. All structures are closed shells, so no path by way of radicals, or of the solid's own electrons and holes, was searched.", "structures_and_vibrations": "B3LYP-D4 in PySCF, in a C-PCM continuum of water with SMD's radii (but at least 2 Å for metals), then converged the lowest candidates, followed each saddle downhill to both its ends by relaxations in short steps, and gave the vibrations, by differences of its forces. Its basis is def2-SVP on H to F, and def2-TZVP on heavier atoms without the main groups' f functions, with diffuse functions on N, chalcogens and halogens. Every structure, vibration and energy here is from DFT or beyond. ", "energies": "Final energies are single points by PySCF, in the def2-TZVPD basis with density fitting, in SMD's continuum of water at 25 °C, with SMD18's radii for Br and I and at least 2 Å for each metal. Elements past Kr have def2's scalar-relativistic core potentials, and there is no other relativity, no spin–orbit coupling and no counterpoise correction. The second continuum is C-PCM, with 1.2 times the van der Waals radii (1.32 Å for H, and at least 2.4 Å for metals) and no surface tensions. The values in a vacuum are on the same structures. There most ions with two or more negative charges don't bind their last electrons, which only the basis holds in. CCSD(T) is a composite estimate of its basis limit in a vacuum, with ωB97M-V's solvation energy added: Hartree–Fock in quadruple zeta, MP2's correlation extrapolated from triple and quadruple zeta (both by PySCF), and Psi4's DLPNO-CCSD(T) less its local MP2 in triple zeta, with its normal cut-offs, but for a tight one on pairs and looser ones on triples. The bases are jun-cc-pV(n+d)Z for H, B to F and Al to Cl, cc-pwCVnZ for the d block, and aug-cc-pwCVnZ less its highest diffuse shell for the heavier p block, with core potentials from Cu on. The d block's outer cores and the heavier p block's d shells are correlated, and other cores are frozen. On 14 small reactions of ours, the local approximation was 0.014 eV (0.6% of their mean size) from canonical CCSD(T) on average, and at most 0.04 eV (3%), and bound every complex a little too weakly.", "charges_and_bond_orders": "Charges, Wiberg's bond orders (both in intrinsic atomic orbitals) and frontier levels are ωB97M-V's in SMD. Atoms are numbered by their lines in that point's own structure, and angles are in degrees.", "free_energies": "A free energy adds to each method's energy the zero-point and thermal terms of a rigid rotor and harmonic oscillator, with Grimme's free-rotor entropy for soft modes, at 1 mol/L. Each state is the lowest arrangement that was found for it, with no symmetry number or entropy of conformers, so values are for one bond. Changes of conformer and of hydrogen bonds, the moves of protons away from an intermediate's centre or within the reactants' and products' complexes, and a metal's uptake of water are all taken to be fast.", "barriers_and_rates": "The barrier is the largest rise in free energy along the path, from the separate reactants, their complex, or any intermediate that is reached before that rise's top. B3LYP-D4, with estimated thermal terms, judges which minima off the path are so reached. But where such a minimum seemed deep enough to raise the barrier, and its way in lay within about 30 kJ/mol of that top, ωB97M-V at 25 °C settles it for all methods. Every method's barrier is along the path that is lowest by ωB97M-V, which needn't be its own lowest. Rates are Eyring's, with no tunnelling or recrossing. The continuum is that of pure water at 25 °C at every temperature, which is a rough stand-in for a hot or concentrated bath, and its own entropy is counted in the energy. Bringing molecules together costs a gas's entropy here, so a barrier from the separate reactants probably grows too fast with temperature, by roughly 15 kJ/mol in 100 K, and these rates give no reliable activation energy."}, "known_errors": "These calculations missed their check against measurements, in every method. On 31 measured rates of molecules in water, ωB97M-V's barriers are 13 kJ/mol (17%) off on average, which is over a hundredfold in rate. It orders 49 of 53 clearly different pairs of molecules' rates rightly, but its differences are about as far off as the measured ones are large. Against 19 etch rates of Si, Ge and their compounds, each taken as one site's barrier, it's 27 kJ/mol (30%) off, and orders only 16 of 21 clear pairs rightly, so it doesn't predict selectivities. Its 22 activation energies are 30 kJ/mol (51%) too low on average. No molecule tested an oxidation, fluoride's attack on Si, or any bond of Si or Ge but Si–O, and nothing tested HfO₂, ZrO₂, a low-k film or any III–V compound but AlN. For metals, ωB97M-V's barriers are 15 kJ/mol (29%) too low on average for eight exchanges on dissolved Al and Ga. Against nine etch rates of metals' oxides they are 44 (54%) too low, and order only 8 of 14 clear pairs rightly. In our own tests, three new searches in place of the one, with an earlier and less thorough way of following them up, moved 102 barriers by 4 kJ/mol (6%) on average, 13 of them by over 10, and by at most 26. Converging and vibrating the structures again in a triple-zeta basis on every atom moved 21 smaller cases' barriers by 1.2 kJ/mol (1.4%) on average, and by at most 4. The forces leave out the grid's response. Adding it, on a finer grid, moved 34 structures' free energies by 0.3 kJ/mol on average (0.4% of a typical barrier), and by at most 3.", "separate_reactants": {"about": "The zero of every level is the cluster alone at 1 mol/L, and the etchant together with its waters at 1 mol/L, each in the continuum. That leaves out the coming together of Cl⁻ and H₃O⁺ from a dilute bath, whose free energy is +22 kJ/mol by ωB97M-V at 1 mol/L, from three waters round each. Its metal has taken up no more water there, so the other levels include any that it then binds.", "cluster": {"centre": "Ti6", "centre's_charge": 1.69, "centre's_neighbours": [{"atoms": "Ti6–O5", "group": "O(Ti), which leaves", "length_ang": 1.74, "bond_order": 1.2, "charge": -0.71, "hydrogen_bonds_accepted": 0}, {"atoms": "Ti6–F7", "group": "F", "length_ang": 1.788, "bond_order": 0.81, "charge": -0.5, "hydrogen_bonds_accepted": 0, "angle_from_the_leaving_atom": 109}, {"atoms": "Ti6–F8", "group": "F", "length_ang": 1.787, "bond_order": 0.81, "charge": -0.5, "hydrogen_bonds_accepted": 0, "angle_from_the_leaving_atom": 109}, {"atoms": "Ti6–F9", "group": "F", "length_ang": 1.787, "bond_order": 0.81, "charge": -0.5, "hydrogen_bonds_accepted": 0, "angle_from_the_leaving_atom": 109}], "highest_filled_eV": -11.75, "lowest_empty_eV": 0.03}, "etchant_with_its_waters": {"molecules": "Cl⁻ + H₃O⁺ + 2 H₂O", "highest_filled_eV": -9.665}}, "mechanism": "binding first: the metal takes a new group, beside its waters or in place of one, and the bond breaks afterwards", "lowest_path_found": [{"point": "the reactants' complex", "molecules": "Ti₂H₁₀O₇F₃⁺ + Cl⁻", "free_energy_at_25_C_kJ_per_mol": {"ωB97M-V": -55.8, "PBE0-D3(BJ)": -35.5, "r²SCAN-D4": -49.2, "LC-ωPBE-D3(BJ)": -45.1, "ωB97M-V in C-PCM": -64.3}, "energy_without_thermal_terms_by_ωB97M-V_kJ_per_mol": -127.0, "centre": "Ti6", "centre's_charge": 1.63, "centre's_neighbours": [{"atoms": "Ti6–O5", "group": "O(Ti), which leaves", "length_ang": 1.757, "bond_order": 1.13, "charge": -0.68, "hydrogen_bonds_accepted": 0}, {"atoms": "Ti6–F7", "group": "F", "length_ang": 1.82, "bond_order": 0.75, "charge": -0.53, "hydrogen_bonds_accepted": 0, "angle_from_the_leaving_atom": 112}, {"atoms": "Ti6–F8", "group": "F", "length_ang": 1.824, "bond_order": 0.76, "charge": -0.53, "hydrogen_bonds_accepted": 0, "angle_from_the_leaving_atom": 101}, {"atoms": "Ti6–F9", "group": "F", "length_ang": 1.818, "bond_order": 0.74, "charge": -0.53, "hydrogen_bonds_accepted": 0, "angle_from_the_leaving_atom": 113}, {"atoms": "Ti6–O11", "group": "OH₂", "length_ang": 2.147, "bond_order": 0.32, "charge": -0.72, "hydrogen_bonds_accepted": 0, "angle_from_the_leaving_atom": 94}]}, {"point": "saddle 1", "what": "Between the two ends of its descents, Ti6–Cl10 forms.", "unstable_mode_per_cm": "58i", "that_mode_mostly_changes": ["Ti6–Cl10"], "free_energy_at_25_C_kJ_per_mol": {"ωB97M-V": -34.3, "PBE0-D3(BJ)": -9.2, "r²SCAN-D4": -28.0, "LC-ωPBE-D3(BJ)": -20.2, "ωB97M-V in C-PCM": -49.2}, "energy_without_thermal_terms_by_ωB97M-V_kJ_per_mol": -110.1, "centre": "Ti6", "centre's_charge": 1.61, "centre's_neighbours": [{"atoms": "Ti6–O5", "group": "O(Ti), which leaves", "length_ang": 1.814, "bond_order": 0.93, "charge": -0.69, "hydrogen_bonds_accepted": 0}, {"atoms": "Ti6–O4", "group": "OH₂", "length_ang": 2.196, "bond_order": 0.29, "charge": -0.72, "hydrogen_bonds_accepted": 0, "angle_from_the_leaving_atom": 84}, {"atoms": "Ti6–F7", "group": "F", "length_ang": 1.808, "bond_order": 0.8, "charge": -0.5, "hydrogen_bonds_accepted": 0, "angle_from_the_leaving_atom": 100}, {"atoms": "Ti6–F8", "group": "F", "length_ang": 1.823, "bond_order": 0.73, "charge": -0.53, "hydrogen_bonds_accepted": 0, "angle_from_the_leaving_atom": 143}, {"atoms": "Ti6–F9", "group": "F", "length_ang": 1.794, "bond_order": 0.83, "charge": -0.48, "hydrogen_bonds_accepted": 0, "angle_from_the_leaving_atom": 105}, {"atoms": "Ti6–Cl10", "group": "Cl", "length_ang": 3.158, "bond_order": 0.15, "charge": -0.72, "hydrogen_bonds_accepted": 2, "angle_from_the_leaving_atom": 75}]}, {"point": "intermediate 1", "what": "an intermediate with the bond whole, and a new group other than water on the metal", "molecules": "Ti₂H₁₀O₇ClF₃", "free_energy_at_25_C_kJ_per_mol": {"ωB97M-V": -66.5, "PBE0-D3(BJ)": -37.5, "r²SCAN-D4": -57.2, "LC-ωPBE-D3(BJ)": -50.7, "ωB97M-V in C-PCM": -78.4}, "energy_without_thermal_terms_by_ωB97M-V_kJ_per_mol": -137.3, "centre": "Ti6", "centre's_charge": 1.51, "centre's_neighbours": [{"atoms": "Ti6–O5", "group": "O(Ti), which leaves", "length_ang": 1.782, "bond_order": 1.1, "charge": -0.67, "hydrogen_bonds_accepted": 0}, {"atoms": "Ti6–F7", "group": "F", "length_ang": 1.9, "bond_order": 0.57, "charge": -0.57, "hydrogen_bonds_accepted": 1, "angle_from_the_leaving_atom": 96}, {"atoms": "Ti6–F8", "group": "F", "length_ang": 1.837, "bond_order": 0.72, "charge": -0.54, "hydrogen_bonds_accepted": 0, "angle_from_the_leaving_atom": 98}, {"atoms": "Ti6–F9", "group": "F", "length_ang": 1.839, "bond_order": 0.72, "charge": -0.54, "hydrogen_bonds_accepted": 0, "angle_from_the_leaving_atom": 101}, {"atoms": "Ti6–Cl10", "group": "Cl", "length_ang": 2.499, "bond_order": 0.49, "charge": -0.6, "hydrogen_bonds_accepted": 1, "angle_from_the_leaving_atom": 91}, {"atoms": "Ti6–O11", "group": "OH₂", "length_ang": 2.251, "bond_order": 0.24, "charge": -0.72, "hydrogen_bonds_accepted": 0, "angle_from_the_leaving_atom": 175}]}, {"point": "saddle 2", "what": "Between the two ends of its descents, H19 moves from O13 to O5.", "unstable_mode_per_cm": "759i", "that_mode_mostly_changes": ["O5–H19", "O13–H19"], "free_energy_at_25_C_kJ_per_mol": {"ωB97M-V": -10.4, "PBE0-D3(BJ)": -2.0, "r²SCAN-D4": -14.7, "LC-ωPBE-D3(BJ)": -3.9, "ωB97M-V in C-PCM": -18.7}, "energy_without_thermal_terms_by_ωB97M-V_kJ_per_mol": -68.1, "centre": "Ti6", "centre's_charge": 1.54, "centre's_neighbours": [{"atoms": "Ti6–O5", "group": "OH(Ti), which leaves", "length_ang": 2.008, "bond_order": 0.51, "charge": -0.78, "hydrogen_bonds_accepted": 0}, {"atoms": "Ti6–F7", "group": "F", "length_ang": 1.824, "bond_order": 0.77, "charge": -0.51, "hydrogen_bonds_accepted": 0, "angle_from_the_leaving_atom": 172}, {"atoms": "Ti6–F8", "group": "F", "length_ang": 1.831, "bond_order": 0.73, "charge": -0.51, "hydrogen_bonds_accepted": 0, "angle_from_the_leaving_atom": 86}, {"atoms": "Ti6–F9", "group": "F", "length_ang": 1.801, "bond_order": 0.83, "charge": -0.48, "hydrogen_bonds_accepted": 0, "angle_from_the_leaving_atom": 92}, {"atoms": "Ti6–Cl10", "group": "Cl", "length_ang": 2.379, "bond_order": 0.67, "charge": -0.54, "hydrogen_bonds_accepted": 0, "angle_from_the_leaving_atom": 88}, {"atoms": "Ti6–O12", "group": "OH₂", "length_ang": 2.184, "bond_order": 0.3, "charge": -0.72, "hydrogen_bonds_accepted": 0, "angle_from_the_leaving_atom": 87}], "other_changing_bonds": [{"atoms": "O5–H19", "length_ang": 1.206, "bond_order": 0.41}, {"atoms": "O13–H19", "length_ang": 1.212, "bond_order": 0.41}]}, {"point": "intermediate 2", "what": "an intermediate with the bond whole, and a new group other than water on the metal", "molecules": "Ti₂H₁₀O₇ClF₃", "free_energy_at_25_C_kJ_per_mol": {"ωB97M-V": -35.6, "PBE0-D3(BJ)": -4.4, "r²SCAN-D4": -21.0, "LC-ωPBE-D3(BJ)": -23.5, "ωB97M-V in C-PCM": -42.4}, "energy_without_thermal_terms_by_ωB97M-V_kJ_per_mol": -111.8, "centre": "Ti6", "centre's_charge": 1.53, "centre's_neighbours": [{"atoms": "Ti6–O5", "group": "OH(Ti), which leaves", "length_ang": 2.014, "bond_order": 0.51, "charge": -0.78, "hydrogen_bonds_accepted": 0}, {"atoms": "Ti6–F7", "group": "F", "length_ang": 1.832, "bond_order": 0.75, "charge": -0.52, "hydrogen_bonds_accepted": 0, "angle_from_the_leaving_atom": 86}, {"atoms": "Ti6–F8", "group": "F", "length_ang": 1.808, "bond_order": 0.82, "charge": -0.48, "hydrogen_bonds_accepted": 0, "angle_from_the_leaving_atom": 95}, {"atoms": "Ti6–F9", "group": "F", "length_ang": 1.871, "bond_order": 0.64, "charge": -0.54, "hydrogen_bonds_accepted": 1, "angle_from_the_leaving_atom": 87}, {"atoms": "Ti6–Cl10", "group": "Cl", "length_ang": 2.336, "bond_order": 0.77, "charge": -0.49, "hydrogen_bonds_accepted": 0, "angle_from_the_leaving_atom": 169}, {"atoms": "Ti6–O13", "group": "OH₂", "length_ang": 2.137, "bond_order": 0.34, "charge": -0.73, "hydrogen_bonds_accepted": 0, "angle_from_the_leaving_atom": 84}], "imaginary_modes_counted_as_real_per_cm": ["116i"]}, {"point": "saddle 3", "what": "Between the two ends of its descents, Ti6–O5 breaks.", "unstable_mode_per_cm": "51i", "that_mode_mostly_changes": ["O5–Ti6"], "free_energy_at_25_C_kJ_per_mol": {"ωB97M-V": -3.7, "PBE0-D3(BJ)": 20.5, "r²SCAN-D4": 0.3, "LC-ωPBE-D3(BJ)": 11.5, "ωB97M-V in C-PCM": -13.5}, "energy_without_thermal_terms_by_ωB97M-V_kJ_per_mol": -72.3, "centre": "Ti6", "centre's_charge": 1.51, "centre's_neighbours": [{"atoms": "Ti6–O5", "group": "OH(Ti), which leaves", "length_ang": 3.149, "bond_order": 0.04, "charge": -0.74, "hydrogen_bonds_accepted": 0}, {"atoms": "Ti6–F7", "group": "F", "length_ang": 1.824, "bond_order": 0.74, "charge": -0.53, "hydrogen_bonds_accepted": 0, "angle_from_the_leaving_atom": 70}, {"atoms": "Ti6–F8", "group": "F", "length_ang": 1.882, "bond_order": 0.61, "charge": -0.55, "hydrogen_bonds_accepted": 1, "angle_from_the_leaving_atom": 86}, {"atoms": "Ti6–F9", "group": "F", "length_ang": 1.834, "bond_order": 0.74, "charge": -0.53, "hydrogen_bonds_accepted": 0, "angle_from_the_leaving_atom": 81}, {"atoms": "Ti6–Cl10", "group": "Cl", "length_ang": 2.255, "bond_order": 0.92, "charge": -0.4, "hydrogen_bonds_accepted": 0, "angle_from_the_leaving_atom": 178}, {"atoms": "Ti6–O11", "group": "OH", "length_ang": 1.872, "bond_order": 0.82, "charge": -0.77, "hydrogen_bonds_accepted": 1, "angle_from_the_leaving_atom": 71}]}, {"point": "the products' complex", "molecules": "TiH₄O₂ClF₃ + TiH₄O₄ + H₂O", "free_energy_at_25_C_kJ_per_mol": {"ωB97M-V": -18.4, "PBE0-D3(BJ)": -4.5, "r²SCAN-D4": -13.3, "LC-ωPBE-D3(BJ)": -9.6, "ωB97M-V in C-PCM": -27.0}, "energy_without_thermal_terms_by_ωB97M-V_kJ_per_mol": -82.4, "centre": "Ti6", "centre's_charge": 1.55, "centre's_neighbours": [{"atoms": "Ti6–O5", "group": "OH(Ti), which leaves", "length_ang": 5.014, "bond_order": 0, "charge": -0.77, "hydrogen_bonds_accepted": 0}, {"atoms": "Ti6–F7", "group": "F", "length_ang": 1.802, "bond_order": 0.82, "charge": -0.48, "hydrogen_bonds_accepted": 0}, {"atoms": "Ti6–F8", "group": "F", "length_ang": 1.822, "bond_order": 0.76, "charge": -0.51, "hydrogen_bonds_accepted": 0}, {"atoms": "Ti6–F9", "group": "F", "length_ang": 1.808, "bond_order": 0.82, "charge": -0.49, "hydrogen_bonds_accepted": 0}, {"atoms": "Ti6–Cl10", "group": "Cl", "length_ang": 2.356, "bond_order": 0.71, "charge": -0.52, "hydrogen_bonds_accepted": 0}, {"atoms": "Ti6–O12", "group": "OH₂", "length_ang": 2.113, "bond_order": 0.36, "charge": -0.71, "hydrogen_bonds_accepted": 0}, {"atoms": "Ti6–O13", "group": "OH₂", "length_ang": 2.122, "bond_order": 0.35, "charge": -0.73, "hydrogen_bonds_accepted": 0}]}], "barrier": {"at_25_C_kJ_per_mol": {"ωB97M-V": 62.8, "PBE0-D3(BJ)": 58.0, "r²SCAN-D4": 57.5, "LC-ωPBE-D3(BJ)": 62.1, "ωB97M-V in C-PCM": 64.8}, "range_over_the_methods_kJ_per_mol": 7.3, "that_range_as_percent_of_ωB97M-V's_barrier": 12, "by_ωB97M-V_it_runs": "from intermediate 1 to saddle 3", "its_parts_by_ωB97M-V_kJ_per_mol": {"energy_in_a_vacuum": 36.4, "the_continuum": 28.6, "zero_point_energy": -5.1, "thermal_enthalpy": -2.6, "minus_T_times_entropy": 5.5}, "the_same_rise_by_the_structures'_B3LYP-D4_kJ_per_mol": 52.3}, "rates": [{"celsius": 25, "barrier_by_ωB97M-V_kJ_per_mol": 62.8, "log10_of_the_rate_per_second_with_1_mol_per_L_of_etchant_with_its_parts_together": {"ωB97M-V": 1.8, "PBE0-D3(BJ)": 2.6, "r²SCAN-D4": 2.7, "LC-ωPBE-D3(BJ)": 1.9, "ωB97M-V in C-PCM": 1.4}}, {"celsius": 80, "barrier_by_ωB97M-V_kJ_per_mol": 63.8, "log10_of_the_rate_per_second_with_1_mol_per_L_of_etchant_with_its_parts_together": {"ωB97M-V": 3.4, "PBE0-D3(BJ)": 4.1, "r²SCAN-D4": 4.2, "LC-ωPBE-D3(BJ)": 3.5, "ωB97M-V in C-PCM": 3.1}}], "net_reaction": {"about": "That bond's reaction with the neutral reagent, between separate molecules in the continuum with no explicit water, each at 1 mol/L but for water, which is pure. Against eight measured equilibria, ωB97M-V's net reactions are 28 kJ/mol (109%) too favourable for the four in which HF replaces a borate's OH, and 6 (47%) off on average for the rest.", "smiles": "Cl + [OH][Ti]([OH])([OH])[O][Ti]([F])([F])[F] >> [F][Ti]([F])([F])[Cl] + [OH][Ti]([OH])([OH])[OH]", "free_energy_at_25_C_kJ_per_mol": {"ωB97M-V": 15.8, "PBE0-D3(BJ)": 12.9, "r²SCAN-D4": 10.8, "LC-ωPBE-D3(BJ)": 20.9, "CCSD(T)": 20.5, "ωB97M-V in C-PCM": 19.0}, "energy_without_thermal_terms_by_ωB97M-V_kJ_per_mol": 25.8}, "starts_in_the_search": 10727, "doubts": ["Some of these results are doubtful; see the notes after them."], "series": ["MF₃–OM(OH)₃, in which what changes is the element M", "TiF₃–OTi(OH)₃ with each etchant"], "structures_ang": {"the separate cluster": ["O -1.407 1.266 -1.791", "Ti -0.388 0.017 -0.986", "O 1.245 -0.061 -1.739", "O -1.182 -1.597 -1.048", "O -0.177 0.498 0.816", "Ti 0.642 0.238 2.329", "F 2.309 0.868 2.196", "F -0.246 1.099 3.619", "F 0.688 -1.515 2.678", "H -2.267 1.127 -2.221", "H 1.584 0.486 -2.467", "H -0.802 -2.424 -1.386"], "the reactants' complex": ["O -1.445 1.038 0.279", "Ti 0.538 1.022 -0.611", "O 1.992 0.871 -1.670", "O 0.692 2.737 -0.027", "O 1.127 0.052 0.855", "Ti 1.525 -1.460 1.656", "F 1.802 -1.237 3.441", "F 3.310 -1.575 1.300", "F 1.136 -2.923 0.650", "Cl -2.656 -1.793 0.184", "O -0.479 -1.798 2.346", "O -0.262 -0.800 -1.475", "O -0.560 1.775 -2.332", "H -2.062 1.716 -0.040", "H 2.079 1.139 -2.599", "H 0.078 3.151 0.602", "H -1.956 0.187 0.302", "H -0.799 -1.215 3.054", "H -1.110 1.126 -2.803", "H -1.030 -1.231 -1.015", "H 0.409 -1.494 -1.580", "H -1.207 -1.839 1.667", "H -1.123 2.553 -2.183"], "saddle 1": ["O -1.565 -0.309 1.297", "Ti 0.161 0.307 1.044", "O 0.364 1.593 2.307", "O -2.261 -0.206 -1.347", "O -0.175 1.247 -0.466", "Ti -0.913 1.345 -2.120", "F 0.159 2.594 -2.867", "F -1.198 0.378 -3.639", "F -2.311 2.454 -1.935", "Cl 1.736 -0.326 -2.522", "O 0.426 -1.570 -0.092", "O 0.944 -1.080 2.508", "O 2.219 0.435 0.408", "H -2.172 -0.385 -0.376", "H -1.811 -0.997 1.935", "H -2.264 -1.065 -1.797", "H 0.228 1.494 3.263", "H 0.830 -1.376 -0.980", "H -0.424 -2.003 -0.276", "H 1.334 -1.907 2.181", "H 1.532 -0.744 3.204", "H 2.868 -0.146 0.839", "H 2.295 0.268 -0.570"], "intermediate 1": ["O -1.192 -2.081 1.957", "Ti 0.080 -1.211 1.008", "O -0.558 0.668 1.916", "O 1.307 -1.153 2.807", "O -0.830 -0.587 -0.471", "Ti -0.919 0.470 -1.903", "F 0.903 1.011 -1.882", "F -0.532 -0.788 -3.184", "F -2.716 0.411 -2.283", "Cl -1.366 2.472 -0.475", "O -0.936 1.951 -3.598", "O 1.770 0.042 0.418", "O 0.952 -2.635 0.304", "H 2.271 -1.199 2.695", "H 0.056 1.101 2.531", "H 1.079 -1.829 3.467", "H -0.809 1.347 1.242", "H -0.232 2.620 -3.593", "H -1.762 2.440 -3.742", "H 1.592 0.470 -0.457", "H 1.999 0.766 1.023", "H 1.676 -2.611 -0.342", "H -1.834 -1.677 2.562"], "saddle 2": ["O 2.238 0.055 1.880", "Ti 0.781 -0.648 1.075", "O 1.160 -2.263 0.311", "O -0.577 -0.835 2.272", "O 0.231 0.433 -0.311", "Ti 1.039 0.582 -2.144", "F 1.730 0.483 -3.829", "F 2.614 0.072 -1.359", "F 1.237 2.365 -1.983", "Cl -1.175 0.692 -3.006", "O -2.487 1.147 2.389", "O 0.777 -1.581 -2.302", "O -1.603 1.957 0.082", "H 2.377 0.115 2.840", "H 1.946 -2.801 0.501", "H -0.873 -1.690 2.629", "H -1.868 0.381 2.454", "H -3.377 0.761 2.381", "H -0.691 1.185 -0.115", "H -0.071 -1.886 -2.663", "H 0.894 -2.040 -1.432", "H -2.259 1.833 -0.625", "H -2.043 1.682 0.955"], "intermediate 2": ["O -2.721 0.745 0.458", "Ti -1.308 0.438 -0.312", "O -1.882 -1.559 -1.064", "O -0.260 2.014 -0.134", "O -0.295 -0.562 1.146", "Ti 1.584 -0.806 1.828", "F 0.973 -0.127 3.415", "F 1.345 -2.524 2.340", "F 2.046 -1.304 0.084", "Cl 3.826 -0.681 2.471", "O -2.033 1.045 -2.250", "O 0.504 -0.258 -1.822", "O 1.836 1.212 1.173", "H -2.970 0.865 -2.436", "H -1.175 -2.021 -1.545", "H -0.655 2.790 0.292", "H -0.902 -0.709 1.892", "H -2.203 -2.185 -0.393", "H -1.539 0.751 -3.034", "H 0.945 0.515 -2.208", "H 1.175 -0.670 -1.234", "H 2.647 1.433 0.689", "H 1.061 1.597 0.645"], "saddle 3": ["O -2.422 1.735 0.014", "Ti -0.916 0.946 -0.643", "O 0.457 -0.486 -1.430", "O -0.506 2.075 -2.023", "O 0.324 1.413 0.610", "Ti 2.032 -0.804 2.055", "F 0.857 -0.059 3.235", "F 0.663 -1.996 1.560", "F 3.153 0.628 2.291", "Cl 3.299 -2.330 3.128", "O 2.462 -0.783 0.233", "O -2.190 -0.185 -2.100", "O -1.475 -0.840 0.490", "H -3.333 1.518 -0.241", "H 1.236 -0.675 -0.823", "H 0.257 1.914 -2.601", "H 1.184 1.802 0.384", "H 0.112 -1.338 -1.741", "H 3.146 -0.147 -0.032", "H -2.870 -0.759 -1.713", "H -2.648 0.373 -2.750", "H -0.720 -1.336 0.888", "H -2.101 -0.667 1.211"], "the products' complex": ["O 1.232 -0.658 -1.892", "Ti 2.059 0.551 -0.749", "O 0.778 1.836 -0.499", "O 3.577 1.210 -1.483", "O 2.416 -0.255 0.803", "Ti -2.498 -0.727 -0.067", "F -3.300 -0.865 1.541", "F -1.194 -1.965 0.226", "F -3.592 -1.886 -0.922", "Cl -3.711 1.157 -0.796", "O 0.472 -0.518 2.683", "O -1.382 -0.385 -1.829", "O -1.203 0.651 0.893", "H 1.543 -1.571 -2.007", "H 0.897 2.799 -0.549", "H 4.447 1.237 -1.053", "H 0.242 -1.438 2.893", "H 0.615 -0.085 3.540", "H -0.389 -0.541 -1.855", "H -0.574 1.179 0.335", "H -1.562 0.409 -2.356", "H -0.639 0.240 1.599", "H 1.767 -0.374 1.546"]}, "notes_on_the_results": {"doubts": ["For intermediate 2: a further imaginary mode of 116i cm⁻¹ remained, though it was pushed along that mode and relaxed again."]}, "run_times": ["search by a learned potential (OrbMol-v2) plus a model of solvation, 7 runs (11 to 23 atoms): 110 to 1,540 s each on 16 vCPUs (AMD EPYC, Intel Xeon).", "convergence of saddles, with the descents to their ends, by B3LYP-D4 in C-PCM water, in PySCF, 6 runs (23 atoms): 680 to 1,683 s each on 16 vCPUs (AMD EPYC, Intel Xeon).", "relaxation of the lowest candidates by B3LYP-D4 in C-PCM water, in PySCF, 11 runs (23 atoms): 122 to 857 s each on 16 vCPUs (AMD EPYC, Intel Xeon).", "vibrations by B3LYP-D4 in C-PCM water, in PySCF, 9 runs (23 atoms): 511 to 1,419 s each on 32 vCPUs (AMD EPYC, Intel Xeon).", "def2-TZVPD single points in PySCF, in four functionals in SMD water, and in ωB97M-V also in C-PCM and a vacuum, 16 runs (23 atoms): 656 to 1,734 s each on 8 vCPUs (AMD EPYC, Intel Xeon).", "relaxation of the lowest candidates by B3LYP-D4 in C-PCM water, in PySCF (12 atoms): 826 s on 8 vCPUs (AMD EPYC).", "vibrations by B3LYP-D4 in C-PCM water, in PySCF (12 atoms): 224 s on 16 vCPUs (AMD EPYC).", "relaxation of the lowest candidates by B3LYP-D4 in C-PCM water, in PySCF, 4 runs (2 to 11 atoms): 16 to 324 s each on 4 vCPUs (AMD EPYC).", "vibrations by B3LYP-D4 in C-PCM water, in PySCF, 4 runs (2 to 11 atoms): 7 to 170 s each on 4 vCPUs (AMD EPYC).", "search by a learned potential (OrbMol-v2) plus a model of solvation, 3 runs (2 to 9 atoms): 9 to 205 s each on 4 vCPUs (AMD EPYC, Intel Xeon).", "def2-TZVPD single points in PySCF, in four functionals in SMD water, and in ωB97M-V also in C-PCM and a vacuum, 5 runs (2 to 12 atoms): 9 to 617 s each on 4 vCPUs (AMD EPYC)."]}